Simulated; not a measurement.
{"formula": "Ba2Eu3Si7", "space_group": "P-62m", "property": "magnetic ground state among collinear orders", "method": {"name": "r²SCAN", "program": "dft", "known_error": "On compounds whose moments are Eu's in our tests, it told rightly whether a magnet has a net moment or is an antiferromagnet in 40 of 65, gave a net moment to 25 of the 51 antiferromagnets, and gave moments to all 6 that have no magnetic order. Its competing phases and elements may have used one too. Put on one zero, their energies agreed within 0.13 meV per atom in nine of ten, but about one magnetic run in fifty ended in another state."}, "notes": ["The moments are spins alone, and a site's is that within a sphere whose radius is about 0.4 of its atom's shortest bond.", "r²SCAN puts Eu's filled 4f levels too high, which narrows the gap of a compound of divalent Eu or closes it, and its volume can be 5% too small.", "r²SCAN can choose the wrong magnetic order in a metal."], "caution": "Some of these results are doubtful; see the notes after them.", "structure": {"cell": {"a": 9.246, "c": 4.113}, "sites": [["Ba", "2c", "1/3", "2/3", 0], ["Eu", "3g", 0.2529, 0, 0.5], ["Si", "1a", 0, 0, 0], ["Si", "3f", 0.7426, 0, 0], ["Si", "3g", 0.6015, 0, 0.5]], "relaxed_in": "r²SCAN", "starting_structure": "a calculated one from the Materials Project"}, "values": {"magnetic_order": "antiferromagnetic", "kind_of_order_is_decided_in_this_method": true, "net_moment_μB_per_formula_unit": 0.0, "site_moments_μB": {"Eu": [6.77, -6.77]}, "list_of_orders": [{"order": "the ground state's order (spins opposed in none of the Eu–Eu pairs at 4.07 Å, all at 4.10 Å and none at 6.09 Å)", "energy_meV_per_magnetic_atom": -11.8}, {"order": "spins opposed in none of the Eu–Eu pairs at 4.07 Å, all at 4.10 Å and 2/3 at 6.09 Å", "energy_meV_per_magnetic_atom": -9.6}, {"order": "spins opposed in 2/3 of the Eu–Eu pairs at 4.07 Å, all at 4.10 Å and 1/3 at 6.09 Å", "energy_meV_per_magnetic_atom": -7.1}, {"order": "spins opposed in 2/3 of the Eu–Eu pairs at 4.07 Å, all at 4.10 Å and 2/3 at 6.09 Å", "energy_meV_per_magnetic_atom": -6.9}, {"order": "parallel spins", "energy_meV_per_magnetic_atom": 0}]}, "ground_state": {"method": "r²SCAN", "program": "dft", "energy_above_hull_meV_per_atom": 0}, "notes_on_the_results": {"notes": ["By their coarse meshes of k-points, the list's energies can be several meV off.", "Spins are parallel out to 4.05 Å, and opposed in all of the Eu–Eu pairs at 4.11 Å and in all at 5.77 Å. The spins form alternating (001) layers, 4.1 Å apart.", "This is the lowest state found from eight collinear starts. The list's distances and energies, per Eu, are from rougher runs with fewer k-points, on the structure relaxed from parallel spins. With the two compared states relaxed and with the full k-points, this state lies 7.2 meV per Eu below parallel spins. The list leaves out further states, from −4.3 up."]}}